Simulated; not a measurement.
{"fragment": "Al(C2H5)2", "formula": "AlC4H10", "face": "θ-CuAl₂(101)", "about": "Part of a network of reactions for the thermal atomic layer deposition of CuAl2 on itself. The slab was cut from the crystal at rev-vdW-DF2's lattice (a = 6.044, c = 4.870 Å), and is 6.3 Å thick, with its lowest 42% of atoms held and Al and Cu outermost. In rev-vdW-DF2 its surface energy is 20% above that of the lowest face that was tried, (001), at chemical potentials midway between those of the film's equilibria with its two neighbouring solids. In rev-vdW-DF2's tests of this slab with Cl, CO and an adatom, a finer k-mesh than the energies' moved an energy of adsorption by up to 0.03 eV (2.5%), a wider cell (where the site was the same) by 0.01 eV (1.1%), and more held layers by 0.11 eV (10.4%), where the percentages are of those energies' mean size. By rev-vdW-DF2's static energies this ending would take up more Al even at the film's Al-poor limit, so a lone fragment here binds to a face that would probably be partly covered. The film is taken to be this form of the crystal, though it may grow in another, or be amorphous.", "method": "Plane-wave PAW DFT. rev-vdW-DF2 made the structures and vibrations, from starts that learned potentials proposed, and r²SCAN+rVV10, optB88-vdW and RPBE are single points on those structures. optB88-vdW is close kin to rev-vdW-DF2, so their agreement shows little, and RPBE has no dispersion, so it binds large fragments too weakly. A star marks what is adsorbed. Each fragment is alone in its cell on a clean face, where a film that grows is crowded and rough. Energies are electronic, with no zero-point energy unless they say so. The slab is Al48Cu24, with its lowest 30 atoms held, in a cell of 1.41 nm² by 25 Å, with a dipole correction. Its k-mesh is 2×2 shifted for structures and 3×3 shifted for energies, which are extrapolated from a Gaussian smearing of 0.2 eV. Each energy had a search for lower electronic states. rev-vdW-DF2's also tested for a magnet, and the other methods have spin only where it found one. Free molecules and solids were relaxed in rev-vdW-DF2 too, in cells and meshes of their own, and each method has one cutoff for them and the slab. Atoms count as bonded within 1.22 times the sum of their covalent radii plus 0.1 Å, and hollows of different stacking aren't told apart. Wavenumbers are with the slab held still, so by the reduced mass the stretch of a bond to one of its atoms is too low, by up to about half where that atom is much the lighter.", "search": "The learned potential PET-MAD relaxed 112 starts, which were made by docking it at random sites. It then tried 96 changes to the lowest. Another learned potential relaxed 144 more starts. DFT relaxed 5 of the proposed structures.", "known_errors": ["Against 9 binding energies of H, O and small molecules on Ru, Rh and Ir, derived from measurements, the mean absolute error was 0.33 eV (29% of the mean size) in rev-vdW-DF2, 0.49 (43%) in r²SCAN+rVV10, 0.33 (29%) in optB88-vdW and 0.29 (25%) in RPBE. In rev-vdW-DF2, all of them were too strong. RPBE's error is mostly that of NH₃ and two alkanes, which it binds too weakly or not at all. In rev-vdW-DF2, 7 differences between them of over 0.2 eV (0.61 on average) were 25% off, and 100% had the right sign. So rev-vdW-DF2 missed our pass mark (0.2 eV and 25%, with differences under 50% off and 85% right in sign). Trends between faces are barely tested. No measured case had a halogen, a precursor or a large ligand, or was on Mo or a compound.", "In all 26 whole reactions that were checked against tabulated enthalpies (of metal halides, carbonyls and RuO₄), all four methods put the way from the gaseous precursor to the film too far uphill, by a mean 1.6 to 1.9 eV a molecule (47% to 57% of the mean size). Their spread doesn't show this error, and how it's shared among the steps is unknown.", "A random 75 early fragments were searched again, about three times as hard and from another seed. In rev-vdW-DF2 that found a state over 0.1 eV lower (3% of a mean formation energy) in 6 of them, by at most 0.8 eV. The larger ones among them had had about 50 to 65 starts on PET-MAD, where later ones have 112."], "first_starts_that_became_something_else_on_PET-MAD": {"Al(C2H5)* + C2H5*": 8}, "formation_energy_eV": {"reaction": "Al(solid) + 4 CH4(g) → Al(C2H5)2* + 3 H2(g)", "rev-vdW-DF2": 1.99, "r²SCAN+rVV10": 2.2, "optB88-vdW": 1.76, "RPBE": 3.03, "range": "1.27 eV, 57% of their mean size (0.44 eV without RPBE)", "signs": "agree"}, "in_rev-vdW-DF2": {"bonded": "Al to 1 Al and 1 Cu", "bonds_to_the_slab_Å": {"Al1–Cu(s)": [2.43], "Al1–Al(s)": [2.93]}, "own_bonds_Å": {"Al1–C2": 1.99, "C2–C5": 1.54, "Al1–C9": 1.99, "C9–C12": 1.54}, "bader_charge_e": 0.44, "bader_charges_e": {"Al1": 1.93, "C2": -0.66, "C5": 0.03, "C9": -0.67, "C12": 0.03}, "work_function_eV": {"clean": 4.6, "with_it": 4.47}, "d_band_centre_of_the_bonded_atoms_when_clean_eV": -3.3, "largest_move_of_a_slab_atom_Å": 0.09, "wavenumbers_cm-1": "25 35 45 57 61 82 93 118 174 182 219 245 298 516 561 617 638 881 903 921 930 965 968 1155 1160 1205 1210 1355 1360 1386 1392 1434 1436 1446 1451 2897 2899 2902 2906 2934 2937 2953 2956 2975 2979", "poses_and_their_eV_above_it_on_the_structures_mesh": [["Al to 1 Al and 1 Cu", 0.0], ["Al to 1 Al and 1 Cu", 0.02]], "structure_Å": "Al1 0.00 0.00 2.04; C2 -1.25 -1.22 2.99; H3 -1.59 -0.70 3.90; H4 -2.15 -1.38 2.37; C5 -0.62 -2.57 3.36; H6 -1.33 -3.23 3.88; H7 0.26 -2.45 4.02; H8 -0.28 -3.12 2.47; C9 1.47 0.94 2.99; H10 1.07 1.26 3.97; H11 1.73 1.88 2.46; C12 2.72 0.08 3.19; H13 3.51 0.62 3.75; H14 3.17 -0.22 2.23; H15 2.51 -0.84 3.75; Cu(s) 0.13 -0.36 -0.36; Al(s) -1.30 1.66 0.01"}, "run_times": ["a search for a fragment's poses with the learned potential PET-MAD (87 atoms): 933 s on 16 vCPUs (Intel Xeon).", "relaxations with a learned potential, and not DFT (87 atoms): 41 s on one shared H100.", "rev-vdW-DF2 relaxation of a slab, 6 runs (72 to 87 atoms): 53 to 336 s each on 16 vCPUs (AMD EPYC, Intel Xeon).", "rev-vdW-DF2 single point on a slab, with a search for lower electronic states, 3 runs (72 to 87 atoms): 18 to 329 s each on 16 vCPUs (AMD EPYC, Intel Xeon).", "r²SCAN+rVV10 single point on a slab, with a search for lower electronic states, 2 runs (72 to 87 atoms): 209 to 322 s each on 16 vCPUs (Intel Xeon).", "optB88-vdW single point on a slab, with a search for lower electronic states, 2 runs (72 to 87 atoms): 32 to 49 s each on 16 vCPUs (Intel Xeon).", "RPBE single point on a slab, with a search for lower electronic states, 2 runs (72 to 87 atoms): 27 to 42 s each on 16 vCPUs (AMD EPYC).", "rev-vdW-DF2 force constants of an adsorbate by finite differences in the DFT code, 3 runs (87 atoms): 496 to 1,305 s each on 16 vCPUs (Intel Xeon)."]}